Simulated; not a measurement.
{"formula": "PdPoI2", "space_group": "P2_1/m", "property": "electric field gradients and quadrupole couplings", "method": {"name": "r²SCAN+rVV10", "program": "dft", "known_error": "In our tests on 74 crystals, 83 quadrupole couplings of various elements lay typically 10% from the measured ones, and within 25% four times in five, though small ones can be far off."}, "notes": ["The gradients are for atoms at rest. Vzz is the tensor's principal value of largest size. A coupling is the size of eQVzz/h, for the isotope's tabulated quadrupole moment Q (Stone, IAEA, INDC(NDS)-0833, 2021). A site's number counts its element's sites in the structure's order.", "Spin–orbit coupling is left out, which can move the gradients at and beside Po and I. In our tests it moved some heavy elements' by next to nothing, and Bi's in Bi₂Se₃ by over half.", "We haven't compared a gradient at Po with measurement, so the known error doesn't cover it.", "The remaining notes are on the crystal's structure and ground state.", "Nearly all the compounds of Po from which the hull is built are copies of like elements' compounds, so a missing competing phase is likelier than usual.", "Without spin–orbit coupling, the gap in r²SCAN+rVV10 of a compound of Pb, Bi or Po can be far wider than the real one, as it is in PbTe and Bi₂Te₃.", "With spin–orbit coupling a gap in r²SCAN+rVV10 is usually too narrow, so it needn't be nearer the real one than the gap without."], "caution": "Some of these results are doubtful; see the notes after them.", "values": {"sites": {"Pd": {"Vzz_1e21_V_per_m2": null}, "Po": {"Vzz_1e21_V_per_m2": -78.9, "asymmetry": 0.33}, "I1": {"Vzz_1e21_V_per_m2": -37.5, "asymmetry": 0.48, "Vzz_axis": "at 87° to its shortest bond (to Po)", "isotope": "127I", "quadrupole_coupling_size_MHz": 624, "highest_NQR_line_MHz": 180}, "I2": {"Vzz_1e21_V_per_m2": 12.4, "asymmetry": 0.16, "Vzz_axis": "at 31° to its shortest bond (to Pd)", "isotope": "127I", "quadrupole_coupling_size_MHz": 206, "highest_NQR_line_MHz": 61.5}}}, "structure": {"cell": {"a": 7.072, "b": 4.113, "c": 9.386, "beta": 110.78}, "sites": [["Pd", "2e", 0.2475, 0.25, 0.479], ["Po", "2e", 0.8413, 0.25, 0.3515], ["I", "2e", 0.2107, 0.25, 0.9193], ["I", "2e", 0.6438, 0.25, 0.6864]], "relaxed_in": "r²SCAN+rVV10", "starting_structure": "a guess, made by putting other elements into another crystal's structure, with its cell estimated from like compounds, by learned potentials and a fit to DFT's volumes"}, "ground_state": {"method": "r²SCAN+rVV10", "program": "dft", "energy_above_hull_meV_per_atom": 0, "magnetic_order": "none"}, "notes_on_the_results": {"notes": ["In 10²¹ V/m², Vzz comes out as −1.82 (asymmetry 0.90) at Pd. That isn't given as a value, since it's what is left of large parts that cancel, on which our codes have disagreed.", "By Löwdin's projections, I1's p orbital along the axis of Vzz holds 1.93 electrons, and the two across it 1.66 each on average; I2's p orbital along the axis of Vzz holds 1.69 electrons, and the two across it 1.77 each on average. These counts move charge from anions to cations, so they compare only between sites with like neighbours, and to about 0.03 electron. In our tests such counts followed large changes of a gradient, but not always those of about 10%.", "Where the asymmetry is near 1, Vzz's sign and axis say little.", "The remaining notes are on the crystal's structure and ground state.", "The crystal's relaxation began in space group P-1 with 8 atoms in the primitive cell, and ended within 0.03 Å of the higher symmetry of space group P2_1/m."]}, "run_times": {"this_property": ["r²SCAN+rVV10 single point with electric field gradients (8 atoms, 160 k-points): 25 s on 16 vCPUs (AMD EPYC).", "r²SCAN+rVV10 single point (8 atoms, 160 k-points): 19 s on 16 vCPUs (Intel Xeon).", "Together these used 12 vCPU-minutes."]}}